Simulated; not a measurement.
{"formula": "LiTaO3", "space_group": "P-1", "property": "vacancy", "of": {"defect": "O vacancy", "site": ["O", "2i", 0.4552, 0.7588, 0.1064], "charge": 0}, "method": {"name": "r²SCAN supercell, relaxed in a fixed cell", "program": "dft", "known_error": "In 25 pure metals the vacancy's energy was 0.3 eV from the measured one on average and up to 1.1 eV off, and O's in twelve oxides 0.8 eV and up to 1.9; no alloy or metallic compound was checked, and of magnetic compounds only two oxides, whose O vacancies were 0.3 and 0.9 eV too high."}, "notes": ["It is in a supercell of 80 atoms that repeats every 10.5 Å.", "In the compound the chemical potential of O is at most its element's, and wherever it is lower, the vacancy costs less by as much.", "Only the neutral defect was calculated, though in a crystal with a gap a charged one may cost less.", "An element's sites are numbered in the order in which the structure lists them.", "The values leave out spin–orbit coupling.", "The remaining notes are on the crystal's structure and ground state.", "In a wide-gap oxide of Ti, V, Nb, Ta, Mo or W, the gap in r²SCAN is typically 0 to 15% below the measured edge of absorption, by our tests."], "structure": {"cell": {"a": 5.082, "b": 5.159, "c": 5.316, "alpha": 77.25, "beta": 64.97, "gamma": 79.41}, "sites": [["Li", "2i", 0.2043, 0.4563, 0.1637], ["Ta", "2i", 0.3287, 0.0209, 0.8138], ["O", "2i", 0.0268, 0.7714, 0.9433], ["O", "2i", 0.3308, 0.1974, 0.4553], ["O", "2i", 0.4552, 0.7588, 0.1064]], "relaxed_in": "r²SCAN", "starting_structure": "a calculated one from the Alexandria database"}, "values": {"formation_energy_with_its_atom_put_in_its_element_eV": 6.06, "the_same_with_no_atom_moved_eV": 6.38, "element_as": "O₂ molecules", "change_of_net_moment_muB": 0.0}, "ground_state": {"method": "r²SCAN", "program": "dft", "energy_above_hull_meV_per_atom": 63, "magnetic_order": "none"}, "notes_on_the_results": {"notes": ["Of the sites that DFT relaxed, the cheapest is O3.", "Relaxing moves the nearest atoms: 2 Ta by 0.02 Å outwards on average; 2 Li by 0.03 to 0.21 Å outwards.", "The crystal's gap in r²SCAN is 4.79 eV, and the vacancy leaves 2.0 electrons in it, about 2.9 eV above the valence band.", "A learned potential (PET-OMat) gave DFT its first guesses, and found no other low minimum by pushing the atoms around this vacancy. Also relaxed: O1, 0.12 eV higher (its largest move is O's 0.25 Å and its highest filled level lies about 2.8 eV above the valence band); O2, 0.21 eV higher (its largest move is O's 0.22 Å and its highest filled level lies about 2.8 eV above the valence band).", "The remaining notes are on the crystal's structure and ground state.", "The crystal lies 63 meV per atom above another structure of this formula, a measured one (COD 2101846) in space group R3c."]}, "run_times": {"this_property": ["The learned potential PET-OMat, relaxations of a supercell with a vacancy (79 atoms, 3 defect positions): 79 s on 16 vCPUs (Intel Xeon).", "r²SCAN relaxation in a fixed cell, 4 runs (8 k-points): from 30 s (80 atoms, 6 steps) to 57 s (79 atoms, 11 steps) on 16 vCPUs (AMD EPYC), summing to 2.9 min.", "r²SCAN single point, 11 runs (79 atoms): from 16 s (8 k-points) to 67 s (8 k-points, spin-polarised) on 16 vCPUs, summing to 6.6 min.", "r²SCAN single point, 2 runs (10 atoms): 7 s (64 k-points) and 10 s (216 k-points) on 4 vCPUs (Intel Xeon).", "Together these used 2.9 vCPU-hours.", "Its runs, timed or not, include those on the perfect crystal, but not any shared ones behind its element's energy."]}}